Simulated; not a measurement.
{"formula": "K2TlScCl6", "space_group": "R3", "property": "effective masses", "method": {"name": "r²SCAN+rVV10 without spin–orbit coupling or phonons, as the bare bands' conductivity masses, averaged over each edge's carriers at 300 K", "program": "The DFT code and BoltzTraP2 26.3.1"}, "notes": ["A carrier's mass is the harmonic mean over directions.", "The distance to the next band is the least at one k-point, among the states within 0.1 eV of the edge.", "Spin–orbit coupling on its heavy atoms can change the masses markedly.", "Coordinates of k are in the reciprocal axes of the conventional cell.", "The remaining notes are on the crystal's structure and ground state.", "The gap of a halide in r²SCAN+rVV10 is typically 25 to 35% too narrow, by our tests."], "caution": "Some of these results are doubtful; see the notes after them.", "structure": {"cell": {"a": 7.559, "c": 18.512}, "sites": [["K", "3a", 0, 0, 0], ["K", "3a", 0, 0, 0.4863], ["Tl", "3a", 0, 0, 0.2136], ["Sc", "3a", 0, 0, 0.7042], ["Cl", "9b", 0.0377, 0.4155, 0.4439], ["Cl", "9b", 0.0824, 0.6916, 0.289]], "relaxed_in": "r²SCAN+rVV10", "starting_structure": "a calculated one from the Alexandria database"}, "values": {"electron_mass_mₑ": 3.6, "electron_masses_by_direction_mₑ": {"in the ab plane": 3.7, "along c": 3.4}, "electron_density_of_states_mass_mₑ": 5.8, "effective_density_of_conduction_states_at_300_K_per_cm3": 3.5e+20, "conduction_bottom_at": "zone-boundary point k = (0.5, 0, 0.5)", "distance_to_the_next_conduction_band_eV": 0.03, "hole_mass_mₑ": 2.3, "hole_masses_by_direction_mₑ": {"in the ab plane": 1.8, "along c": 5.1}, "hole_density_of_states_mass_mₑ": 2.7, "effective_density_of_valence_states_at_300_K_per_cm3": 1.1e+20, "valence_top_at": "zone-boundary point k = (0, 0, 1.5)", "distance_to_the_next_valence_band_eV": 0.82}, "ground_state": {"method": "r²SCAN+rVV10", "program": "dft", "energy_above_hull_meV_per_atom": 49, "magnetic_order": "none"}, "notes_on_the_results": {"on_the_method": {"known_error": "We have no test on bands as narrow as its electrons', whose masses depend strongly on the functional, and whose real carriers often hop as small polarons, while in our tests the holes' masses of nine semiconductors were 13% off HSE06's."}}, "run_times": {"this_property": ["r²SCAN+rVV10 single point with band energies (10 atoms, 3×3×3 k-mesh, bands at 40 k-points): 29 s on 4 vCPUs (Intel Xeon).", "r²SCAN+rVV10 single point with band energies, 4 runs (10 atoms, 3×3×3 k-mesh): from 22 s (bands at 131 k-points) to 64 s (bands at 320 k-points) on 16 vCPUs (Intel Xeon), summing to 2.2 min.", "BoltzTraP2, band interpolation and Boltzmann transport (10 atoms, 4 bands, 422 irreducible k-points): 5 s on 4 vCPUs (AMD EPYC).", "Together these used 38 vCPU-minutes."]}}